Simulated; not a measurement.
{"material": "amorphous SiO₂/largely crystalline HfO₂ with an oxide layer of 50% Nb and 50% Tl", "family": "dipole layers between amorphous silica and largely crystalline hafnia", "design": {"dopant": "Nb", "codopant": "Tl", "share": 50}, "added_cations_1e14_per_cm2": {"Nb": 3.63, "Tl": 3.63}, "method": "Learned potentials made this structure. NEP89 quenched the two films, and PET-MAD relaxed them, and then, with every mass set to 25 u, melted the middle of the stack at 5000 K, held it at 3200 K for 4.5 ps, cooled it to 1400 K in 9 ps and then to 100 K, and relaxed it. r²SCAN at 500 eV (PAW, Γ point, dipole correction) then relaxed it for up to 12 steps, towards 0.12 eV/Å. Atoms tagged 0 stayed where the potentials put them, and those tagged 2 moved as one body. The undoped stacks' and crystalline oxides' values were calculated beforehand in the DFT code, with the same PAW files. A threshold shift is the vacuum step of a blank, which is the same stack with a layer of HfO₂, less this stack's.", "check_against_measurements": "This method missed its check: for six elements, differences between mean shifts were 0.32 V off, where 0.25 was allowed and predicting no change gives 0.44. That supports a large change's direction, and not its size. The other quantities are unchecked. No measured shift was compared for Nb. No measured shift was compared for Tl.", "limits": "There is no silicon channel, gate metal or fixed charge, and the layer was put at the interface by hand. The potentials have no explicit long-range electrostatics. PET-MAD's energies favour large dipoles more than r²SCAN's do, so it probably exaggerates differences between layers. The slab's free faces can set its gap. The melt's height is fixed by an assumed volume for each oxide, which the added thickness mostly repeats.", "note": "This is one small glass. Its step scatters from glass to glass by 0.6 to 1.2 V, depending on the layer, so only the mean of many is a prediction. A state's shares are as the DFT code divides it among the atoms, and another division would give other shares.", "zero_of_the_shifts": "The blank only adds HfO₂ to HfO₂, which should shift nothing, yet its vacuum step lies 0.26 ± 0.05 V from that of the stack with no layer, for an unknown cause. So the zero of these shifts is unsure by about that much, and those from the blank were mostly more negative than the measured ones.", "threshold_shift_of_all_cells_V": {"mean": -0.577, "standard_error": 0.077, "cells": 125, "mean_from_the_stack_with_no_layer": -0.313}, "r2SCAN": {"vacuum_step_hafnia_less_silica_eV": -0.873, "slab_gap_eV": 2.984, "highest_filled_state_shares": {"O": 0.73, "Si": 0.05, "Hf": 0.0, "Nb": 0.01, "Tl": 0.21}, "lowest_empty_state_shares": {"O": 0.32, "Si": 0.01, "Hf": 0.02, "Nb": 0.62, "Tl": 0.02}, "threshold_shift_V": -0.687, "largest_force_left_eV_per_angstrom": 0.099, "dopants": {"Nb": {"effective_coordination_number": 4.63, "oxygen_bond_angstrom": 1.923, "share_of_its_oxygens_on_Si": 0.28, "share_of_its_oxygens_on_Hf": 0.56}, "Tl": {"effective_coordination_number": 2.56, "oxygen_bond_angstrom": 2.566, "share_of_its_oxygens_on_Si": 0.3, "share_of_its_oxygens_on_Hf": 0.7}}, "Si_O_Si_bridges": 45, "oxygens_on_one_Si": 6, "O_O_bonds": 0}, "structure_from_the_learned_potentials": {"cell_angstrom": [10.5, 10.5, 30.0], "elements": "O O Si O O O O Si Si O O Si O O O Si O O Si Si Si O O Si O O O Si O O Si Si O O O O O Si Si O O O Si Si O O Si O O Si O O O O O O O O O Si O Si Si O O O O Si Si O O Si O Hf O Hf O Hf Hf O O Hf Hf O O O O Hf O O O O O O O Hf O Hf O Hf O Hf O O Hf O O Hf O O O Hf O Hf O O O O O Hf O O O Hf O O O O Hf Hf O Hf Hf Hf O O O Hf O O O O O Hf Nb Nb O O Tl Nb O O Nb Tl O O O Tl O Tl O O O O", "tags": "01110100010100111001001000001100110001001010111011101010000110101111011111221112112122221122211211111212211122222222111112111212122112122221122211111111111111111111", "positions_angstrom": [[2.293, 9.936, 7.462], [7.593, 0.464, 10.517], [4.733, 7.517, 12.235], [2.577, 5.731, 10.802], [10.026, 10.475, 7.668], [7.37, 7.826, 10.496], [7.614, 9.796, 6.359], [3.198, 8.731, 6.868], [0.568, 2.601, 8.935], [3.635, 1.332, 12.762], [9.346, 1.275, 5.571], [3.746, 10.494, 11.802], [1.461, 1.271, 8.943], [9.196, 4.045, 5.702], [3.311, 3.811, 13.477], [6.402, 6.541, 10.04], [8.591, 6.813, 12.626], [6.15, 9.936, 8.514], [1.002, 10.329, 8.362], [10.085, 2.638, 11.793], [3.392, 6.002, 7.744], [3.493, 7.612, 8.021], [9.098, 3.863, 12.3], [0.441, 7.893, 6.068], [5.853, 1.203, 6.553], [0.282, 7.858, 7.709], [1.754, 5.787, 7.811], [6.083, 5.442, 7.01], [7.917, 9.495, 12.607], [4.894, 0.269, 10.691], [0.398, 6.431, 8.52], [9.341, 2.633, 6.491], [6.996, 5.346, 10.986], [3.438, 3.217, 10.95], [2.081, 8.043, 5.796], [0.166, 2.857, 7.393], [4.703, 9.292, 6.386], [2.87, 4.381, 9.968], [6.062, 10.117, 6.898], [10.09, 9.16, 5.486], [1.16, 2.621, 12.295], [6.029, 2.026, 9.013], [4.449, 4.953, 13.784], [9.2, 10.286, 6.262], [1.088, 9.201, 9.496], [1.47, 3.826, 9.418], [1.051, 9.302, 11.074], [9.614, 5.577, 7.924], [10.039, 9.801, 11.315], [2.81, 2.717, 12.372], [9.974, 2.502, 10.164], [6.267, 6.156, 8.453], [3.987, 6.408, 13.171], [4.55, 5.86, 6.543], [2.189, 10.393, 11.421], [10.116, 6.56, 5.556], [7.469, 5.895, 6.236], [5.995, 3.833, 7.014], [8.076, 2.392, 7.471], [6.171, 0.547, 9.713], [4.123, 9.03, 12.465], [9.087, 5.544, 6.347], [8.683, 0.086, 11.665], [3.85, 4.76, 8.714], [1.447, 7.939, 11.824], [0.692, 5.517, 12.656], [4.953, 7.039, 10.693], [1.195, 6.355, 11.446], [6.465, 2.39, 7.496], [9.214, 1.404, 12.43], [0.234, 6.47, 10.1], [7.594, 7.989, 12.118], [6.439, 7.206, 20.77], [8.204, 0.842, 20.314], [4.662, 0.574, 22.504], [8.154, 1.836, 24.083], [1.264, 9.492, 18.958], [1.27, 6.001, 20.242], [2.888, 3.244, 19.263], [6.4, 2.987, 24.512], [5.038, 7.245, 18.72], [6.441, 8.722, 19.32], [9.9, 4.422, 22.981], [9.847, 10.014, 20.839], [4.662, 5.824, 22.498], [9.907, 0.546, 24.457], [1.151, 0.58, 22.5], [4.656, 7.084, 24.08], [10.08, 1.932, 20.193], [10.129, 7.201, 20.292], [9.91, 8.237, 24.51], [8.158, 8.552, 22.697], [4.659, 8.551, 22.692], [6.377, 9.914, 20.908], [8.123, 4.984, 18.891], [4.655, 1.836, 24.083], [8.164, 5.098, 14.726], [4.71, 6.061, 20.428], [8.164, 7.726, 18.95], [6.355, 3.398, 19.134], [4.646, 9.761, 18.874], [1.152, 1.837, 24.082], [1.622, 1.626, 18.461], [1.151, 3.304, 22.69], [1.153, 7.087, 24.077], [2.94, 9.953, 20.898], [2.751, 9.684, 16.813], [9.749, 3.584, 19.06], [6.411, 0.546, 24.455], [4.654, 3.298, 22.688], [2.904, 5.794, 24.442], [9.907, 9.674, 22.984], [8.15, 5.83, 22.5], [2.903, 4.417, 22.978], [8.152, 3.303, 22.692], [1.146, 5.827, 22.497], [6.359, 1.879, 20.548], [2.975, 4.648, 20.82], [3.626, 7.199, 16.752], [10.107, 8.144, 18.354], [2.974, 7.178, 20.292], [2.904, 8.234, 24.508], [2.874, 1.928, 20.684], [4.6, 0.709, 20.37], [9.851, 4.716, 20.798], [6.405, 5.794, 24.456], [1.184, 4.364, 18.927], [6.404, 8.236, 24.514], [3.037, 8.328, 18.487], [6.41, 9.67, 22.986], [8.162, 0.579, 22.501], [1.16, 0.483, 20.384], [8.28, 6.281, 20.437], [6.403, 4.421, 22.982], [9.463, 3.9, 16.989], [9.902, 2.988, 24.51], [2.904, 0.545, 24.45], [8.156, 7.084, 24.084], [2.903, 2.986, 24.508], [6.273, 4.619, 20.762], [1.319, 7.046, 18.366], [1.156, 8.554, 22.686], [9.901, 5.796, 24.452], [2.907, 9.67, 22.983], [5.009, 5.929, 17.058], [8.258, 5.272, 16.638], [6.219, 7.59, 12.908], [4.624, 2.236, 18.72], [4.98, 2.393, 15.887], [7.785, 5.086, 12.791], [9.402, 6.716, 16.937], [8.071, 2.371, 18.793], [1.29, 0.336, 17.018], [4.715, 9.156, 15.43], [6.567, 6.712, 16.575], [5.941, 4.532, 13.296], [10.128, 9.811, 17.024], [8.129, 0.686, 16.518], [1.282, 1.374, 15.615], [1.024, 5.283, 14.944], [4.413, 5.004, 15.412], [7.698, 10.241, 18.72], [6.44, 4.188, 17.118], [4.434, 4.799, 18.693]]}, "structure_after_r2SCAN": {"cell_angstrom": [10.5, 10.5, 30.0], "elements": "O O Si O O O O Si Si O O Si O O O Si O O Si Si Si O O Si O O O Si O O Si Si O O O O O Si Si O O O Si Si O O Si O O Si O O O O O O O O O Si O Si Si O O O O Si Si O O Si O Hf O Hf O Hf Hf O O Hf Hf O O O O Hf O O O O O O O Hf O Hf O Hf O Hf O O Hf O O Hf O O O Hf O Hf O O O O O Hf O O O Hf O O O O Hf Hf O Hf Hf Hf O O O Hf O O O O O Hf Nb Nb O O Tl Nb O O Nb Tl O O O Tl O Tl O O O O", "tags": "01110100010100111001001000001100110001001010111011101010000110101111011111221112112122221122211211111212211122222222111112111212122112122221122211111111111111111111", "positions_angstrom": [[2.293, 9.936, 7.462], [7.602, 0.478, 10.508], [4.729, 7.544, 12.187], [2.572, 5.718, 10.798], [10.026, 10.475, 7.668], [7.346, 7.886, 10.448], [7.614, 9.796, 6.359], [3.198, 8.731, 6.868], [0.568, 2.601, 8.935], [3.628, 1.338, 12.747], [9.346, 1.275, 5.571], [3.746, 10.51, 11.786], [1.461, 1.271, 8.943], [9.196, 4.045, 5.702], [3.319, 3.835, 13.412], [6.39, 6.59, 10.011], [8.603, 6.833, 12.52], [6.15, 9.936, 8.514], [1.002, 10.329, 8.362], [10.09, 2.63, 11.766], [3.392, 6.002, 7.744], [3.493, 7.612, 8.021], [9.11, 3.866, 12.21], [0.441, 7.893, 6.068], [5.853, 1.203, 6.553], [0.282, 7.858, 7.709], [1.754, 5.787, 7.811], [6.083, 5.442, 7.01], [7.92, 9.507, 12.592], [4.907, 0.28, 10.69], [0.398, 6.431, 8.52], [9.341, 2.633, 6.491], [6.99, 5.387, 10.92], [3.438, 3.192, 10.912], [2.081, 8.043, 5.796], [0.166, 2.857, 7.393], [4.703, 9.292, 6.386], [2.862, 4.373, 9.961], [6.062, 10.117, 6.898], [10.09, 9.16, 5.486], [1.164, 2.63, 12.246], [6.029, 2.026, 9.013], [4.464, 4.971, 13.682], [9.2, 10.286, 6.262], [1.091, 9.196, 9.486], [1.456, 3.834, 9.413], [1.054, 9.306, 11.062], [9.614, 5.577, 7.924], [10.04, 9.797, 11.294], [2.808, 2.719, 12.343], [9.963, 2.469, 10.14], [6.267, 6.156, 8.453], [3.986, 6.42, 13.086], [4.55, 5.86, 6.543], [2.195, 10.4, 11.389], [10.116, 6.56, 5.556], [7.469, 5.895, 6.236], [5.995, 3.833, 7.014], [8.076, 2.392, 7.471], [6.179, 0.552, 9.711], [4.126, 9.05, 12.446], [9.087, 5.544, 6.347], [8.692, 0.092, 11.653], [3.85, 4.76, 8.714], [1.457, 7.944, 11.803], [0.698, 5.544, 12.682], [4.938, 7.092, 10.639], [1.195, 6.356, 11.452], [6.465, 2.39, 7.496], [9.239, 1.396, 12.431], [0.238, 6.465, 10.1], [7.594, 8.013, 12.07], [6.542, 7.447, 20.511], [8.317, 1.052, 20.041], [4.774, 0.808, 22.232], [8.266, 2.07, 23.811], [1.392, 9.696, 18.681], [1.392, 6.222, 19.971], [2.996, 3.453, 19.0], [6.512, 3.221, 24.24], [5.166, 7.452, 18.444], [6.55, 8.946, 19.055], [10.012, 4.656, 22.709], [9.957, 10.225, 20.545], [4.773, 6.058, 22.227], [10.019, 0.779, 24.185], [1.262, 0.813, 22.228], [4.768, 7.317, 23.808], [10.212, 2.143, 19.928], [10.251, 7.414, 20.024], [10.022, 8.471, 24.238], [8.269, 8.786, 22.425], [4.771, 8.785, 22.42], [6.499, 10.145, 20.633], [8.239, 5.207, 18.639], [4.767, 2.07, 23.811], [8.184, 5.173, 14.574], [4.822, 6.295, 20.172], [8.274, 7.948, 18.7], [6.469, 3.606, 18.915], [4.751, 9.97, 18.607], [1.264, 2.071, 23.81], [1.747, 1.835, 18.174], [1.263, 3.537, 22.418], [1.265, 7.321, 23.805], [3.055, 10.182, 20.623], [2.88, 9.889, 16.527], [9.875, 3.793, 18.824], [6.522, 0.78, 24.183], [4.766, 3.532, 22.416], [3.015, 6.028, 24.17], [10.019, 9.908, 22.712], [8.262, 6.063, 22.228], [3.014, 4.651, 22.706], [8.263, 3.536, 22.42], [1.257, 6.061, 22.225], [6.47, 2.105, 20.309], [3.088, 4.875, 20.552], [3.737, 7.39, 16.471], [10.214, 8.353, 18.099], [3.09, 7.404, 20.006], [3.016, 8.468, 24.236], [2.976, 2.156, 20.421], [4.707, 0.928, 20.099], [9.96, 4.942, 20.537], [6.517, 6.028, 24.184], [1.298, 4.573, 18.674], [6.516, 8.47, 24.242], [3.141, 8.534, 18.19], [6.522, 9.903, 22.714], [8.274, 0.813, 22.23], [1.275, 0.694, 20.106], [8.388, 6.514, 20.182], [6.515, 4.655, 22.711], [9.597, 4.096, 16.761], [10.014, 3.222, 24.238], [3.016, 0.779, 24.179], [8.268, 7.318, 23.812], [3.015, 3.22, 24.236], [6.402, 4.865, 20.501], [1.43, 7.25, 18.087], [1.268, 8.788, 22.414], [10.012, 6.029, 24.18], [3.019, 9.904, 22.711], [5.115, 6.124, 16.831], [8.361, 5.454, 16.463], [6.219, 7.602, 12.855], [4.74, 2.439, 18.48], [5.235, 2.534, 15.717], [7.803, 5.098, 12.692], [9.507, 6.912, 16.694], [8.19, 2.592, 18.566], [1.404, 0.528, 16.738], [4.907, 9.358, 15.229], [6.673, 6.881, 16.3], [5.949, 4.533, 13.193], [10.235, 10.01, 16.776], [8.309, 0.894, 16.232], [1.316, 1.532, 15.32], [1.192, 5.481, 14.995], [4.445, 5.069, 15.304], [7.792, 10.471, 18.436], [6.575, 4.374, 16.905], [4.563, 5.004, 18.454]]}, "run_times": ["melt and quench of 2 cells with the learned potential PET-MAD, 64 runs (164 atoms): 2,164 to 11,485 s each on 4 vCPUs (AMD EPYC, Intel Xeon).", "r²SCAN relaxation, 126 runs (164 atoms): 118 to 1,470 s each on 16 vCPUs (AMD EPYC, Intel Xeon).", "HSE06 single point, 4 runs (164 atoms): 446 to 1,003 s each on 16 vCPUs (AMD EPYC, Intel Xeon)."]}